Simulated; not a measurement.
{"formula": "Ti2Ru5AlB2", "space_group": "P4/mbm", "property": "optical response and colour of a metal", "method": {"name": "r²SCAN", "program": "dft", "known_error": "In our tests on 21 metals, its reflectance near 633 nm missed the measured one by 4 percentage points in the median, but by 19 to 28 in copper, TiN and AuAl₂, and in an earlier test by 38 in VN."}, "notes": ["The spectrum is that of independent particles, without local fields or spin–orbit coupling. The free electrons' damping isn't calculated, but taken as 0.1 eV. The transitions between bands are smeared by 0.1 eV, and their lifetimes, which would smooth peaks and dips, are left out.", "A reflectance is a flat surface's at normal incidence, and the colour is that of its mirror reflection in daylight. They and ε are means over polarisations. The film is free-standing and has that mean ε, and the sunlight is AM1.5G. The sphere is far smaller than the wavelength, and a value for a range is a mean over photon energy.", "The lowest plasmon is taken as the first energy at which ε₁ rises through zero with an ε₂ under 2, or under 5 if that zero is sharp. The strongest peak of energy loss can lie far higher. Over 8 eV ε₁ often grazes zero, so the plasmon can be many eV wide, and another zero could have counted. Its energy hasn't been tested against measurement."], "structure": {"cell": {"a": 9.138, "c": 2.977}, "sites": [["Ti", "4g", 0.1748, 0.6748, 0], ["Ru", "2c", 0, 0.5, 0.5], ["Ru", "8j", 0.0725, 0.213, 0.5], ["Al", "2a", 0, 0, 0], ["B", "4g", 0.3741, 0.8741, 0]], "relaxed_in": "r²SCAN", "starting_structure": "a calculated one from the Alexandria database"}, "values": {"unscreened_plasma_energy_of_free_electrons_eV": 3.64, "least_unscreened_plasma_energy_over_polarisations_eV": 2.5, "polarisation_of_plasmon_and_onset": "along c", "lowest_plasmon_eV": 23.95, "interband_onset_eV": null, "reflectance_percent": {"450 nm": 53, "550 nm": 54, "633 nm": 53, "650 nm": 52}, "permittivity_at_633_nm": {"ε1": 14, "ε2": 25}, "interband_ε2": {"0.5 eV": 64, "0.75 eV": 37, "1 eV": 30, "1.25 eV": 19, "1.5 eV": 17, "2 eV": 25, "3 eV": 25, "5 eV": 9.9}, "colour_CIELAB": {"L*": 78, "a*": 0, "b*": 0, "C*": 0}, "sunlight_absorbed_by_an_opaque_piece_percent": 45, "daylight_through_a_10_nm_film_percent": 17, "width_of_hyperbolic_range_eV": 0.0, "absorption_of_a_small_sphere_in_water_um2_per_um3": {"400 to 700 nm": 8.5, "700 to 1350 nm": 5.2}, "mean_interband_ε2_from_800_to_2500_nm": 30}, "ground_state": {"method": "r²SCAN", "program": "dft", "energy_above_hull_meV_per_atom": 0, "magnetic_order": "none"}, "notes_on_the_results": {"notes": ["The free electrons' plasma energy is 3.64 eV (2.5 across c and 5.2 along c). The plasmon is given for light polarised along c, where the crystal conducts best. That polarisation's ε₁ first rises through zero at 1.12 eV, but with an ε₂ of 13 that is too damped to count as a plasmon. The lowest zero that is sharp, or has little loss, is the plasmon at 23.95 eV.", "Up to 8 eV, the mean ε₂ of the transitions between bands has a local peak of 26 at 2.2 eV. For light polarised along c, the ε₂ of the transitions between bands is already over 1 at 0.3 eV, the lowest energy that is looked at, so no onset is given. A clear window, in which it stays under 1 just above the plasmon, is looked for only where the plasmon lies under 5 eV.", "At 633 nm, depending on the polarisation, it reflects 54% across c and 49% along c, a contrast of 5 points.", "Between 0.5 and 5 eV, a small sphere of it in water absorbs with its most prominent peak at 1.32 eV, where its cross-section for each volume is 6.2 μm² per μm³ and ε is 3.1 + 20i for the polarisation that absorbs most. By 5 eV that cross-section has risen further, to 54. The sphere's plasmon needs ε₁ near −3.5 and a small ε₂.", "From 3.25 eV to 3.48 eV, ε₁ is negative for one polarisation and positive for another, and that is the widest of several such stretches. But to count as hyperbolic it has to be larger in size than ε₂ in both, and no such range is 0.05 eV wide. Within that stretch it comes nearest at 3.41 eV, where ε is −1.6 + 22i across c and 1.6 + 23i along c."]}, "run_times": {"this_property": ["r²SCAN single point with independent-particle optics (20 atoms, 256 k-points, 265 bands, k·p interpolation between the k-points): 5.1 min on 4 vCPUs (AMD EPYC)."]}}